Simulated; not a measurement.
{"property": "adsorption energy", "adsorbate": "MoCl5", "adsorbate_name": "molybdenum pentachloride", "adsorbate_formula": "Cl5Mo", "surface": "bare rutile TiO₂(110)", "series": ["Adsorption of compounds of Mo on bare rutile TiO₂(110), changing the ligands", "Adsorption of the compounds MCl5 on bare rutile TiO₂(110), changing the central atom M", "Adsorption of MoCl5 on the bare (110) faces of rutile oxides, changing the metal", "Adsorption of MoCl5 on rutile TiO₂(110), changing how the surface is ended"], "definition": "The energy of the slab with one adsorbate, less those of the relaxed clean slab and the free adsorbate, so that a negative one means binding. It has no zero-point, thermal or spin–orbit term.", "method": "Plane-wave PAW DFT, with a dipole correction and Gaussian smearing of 0.01 eV, extrapolated to none. r²SCAN+rVV10 relaxed the slabs at a cutoff of 570 eV with a shifted 2×2 mesh. rev-vdW-DF2, RPBE-D3, HSE06-D3 and ωB97M-V are self-consistent single points on those structures, at 510 eV (570 for ωB97M-V). D3 is the dftd3 library's, with zero damping for RPBE and Becke–Johnson damping for HSE06. The free adsorbate is in a box, at Γ. The DFT code's cutoffs are the middle of a smooth edge, and its single points have its search for lower electronic states. Its runs with the adsorbate are spin-polarised, with the total moment held.", "slab": "The slab was cut from the bulk crystal, with 3 trilayers, of which the lowest is held. Its back has split water, which stands in for the crystal below. Its cell has 78 O, 12 H and 36 Ti, and one adsorbate on one side, which is 0.87 per nm².", "search": "The learned potential PET-MAD with D3 and another learned potential proposed poses from 208 starts and 48 further moves. DFT took a few steps in 16 trials, and went on to relax 9. The search was for the whole molecule, and didn't look for its reactions, whose products may lie much lower. Starts were put in contact, so a barrier may lie between the gas and a structure here.", "known_errors": "Against 25 measured energies of small molecules on bare MgO, TiO₂ and ZnO, r²SCAN+rVV10 passed our check. It missed them by 0.12 eV on average (20% of their mean), always binding too strongly, and changes between like cases by 0.08 eV (23%). The other methods' errors in the energies were 9% in rev-vdW-DF2, 17% in RPBE-D3, 24% in HSE06-D3 and 19% in ωB97M-V. None of those adsorbates had Cl or Mo, so this case counts as unchecked. In 76 adsorptions of molecules on silicon and, less often, its oxide and nitride, mostly weak ones, the mean differences from our values corrected to CCSD(T) were 8% (0.05 eV) for r²SCAN+rVV10, 10% for rev-vdW-DF2, 12% for ωB97M-V, 15% for RPBE-D3 and 17% for HSE06-D3. In 70 random cases, two searches that were at least as thorough as this one differed by over 0.05 eV in five (by up to 1.2 eV, or about 50%), and in a sixth only one of them found a minimum with the molecule whole. So a lower structure is missed in a few per cent or more. In 25 cases, 1.3 to 2 times the area moved the energy by 0.02 eV on average (1%), and 0.19 at most. In 27 cases on nine crystalline faces, a slab half as thick again moved it by 0.01 eV on average (1%) and 0.08 at most, but on rutile TiO₂(110) the thickness moved it by up to 0.3 eV (12%).", "notes": ["Binding on this face swings with the number of layers. On the bare slab, split water is bound about 0.1 eV (8%) more strongly than the mean for six and seven layers, and NH₃ within 2% of it. The slab's highest filled level lies in its lower half, about 0.3 eV inside the upper half's gap."], "adsorption_energy_eV": {"r²SCAN+rVV10": -1.02, "rev-vdW-DF2": -0.83, "RPBE-D3": -0.85, "HSE06-D3": -1.29, "ωB97M-V": -1.06}, "agreement": "The 5 functionals agree on the sign. They span 0.46 eV, or 45% of r²SCAN+rVV10's value.", "lower_product_from_another_start": {"about": "So in r²SCAN+rVV10 the whole adsorbate is at best metastable. The barrier to this wasn't calculated and may be high, and other products may lie lower.", "binding": "It is split into Cl3Mo (bonded to the surface's O and Ti) and 2 × Cl (bonded to the surface's Ti). Within the adsorbate 2 Mo–Cl bonds opened.", "energy_from_the_same_zero_eV": {"r²SCAN+rVV10": -3.06, "rev-vdW-DF2": -2.61, "RPBE-D3": -2.64, "HSE06-D3": -3.4, "ωB97M-V": -3.3}}, "log10_of_the_desorption_rate_per_s": {"about": "Only an estimate, which takes the binding energy for the barrier. Its prefactor of 1e16 per second is assumed, and could be off by two or three powers of ten. Each 0.1 eV of error in the energy is about another, and r²SCAN+rVV10 mostly binds too strongly, so the true rate is probably higher, and may lie outside the range. A reaction may come first.", "150 °C": {"r²SCAN+rVV10": 4, "range_over_the_functionals": [1, 6]}, "300 °C": {"r²SCAN+rVV10": 7, "range_over_the_functionals": [5, 9]}}, "in_r²SCAN+rVV10": {"geometry": {"about": "A bond here is a distance within 0.4 Å of the sum of two covalent radii, or 0.3 Å with H.", "binding": "2 of its Cl are each bonded to 1 Ti of the surface.", "bonds_to_the_surface": {"adsorbate Cl (which had bonds to 1 Mo) to surface Ti (which had bonds to 5 O)": {"ang": [2.77, 2.85], "bond_index_ICOBI": [0.19, 0.14]}}, "height_of_its_lowest_Cl_over_the_outermost_O_ang": 1.38, "its_most_changed_bonds_free_and_adsorbed_ang": {"Mo–Cl": [[2.222, 2.172], [2.307, 2.35], [2.235, 2.274], [2.306, 2.283]]}, "largest_move_in_the_slab_but_for_H_ang": {"O": 0.07}, "shortest_distance_to_its_periodic_images_ang": 7.75}, "parts_of_the_energy_eV": {"straining_the_slab": 0.1, "straining_the_adsorbate": 0.05, "joining_the_two_in_those_shapes": -1.17}, "rVV10's_term_within_the_whole_eV": -0.49, "bader_charges_e": {"net_on_the_adsorbate's_atoms": 0.05, "at_its_closest_bonds_before_and_after": {"adsorbate Cl (which had bonds to 1 Mo)": [-0.46, -0.49], "surface Ti (which had bonds to 5 O)": [2.33, 2.33]}}, "dipole_of_the_free_adsorbate_debye": 0.6, "shift_of_the_vacuum_level_on_adsorption_eV": -0.72, "moments_muB": {"free_adsorbate": 1.0, "clean_slab": 0.0, "slab_with_the_adsorbate": 1.0, "of_which_on_the_adsorbate_by_hirshfeld": 0.99}, "vibrations": {"about": "Harmonic and unscaled. The slab is fixed but for atoms bonded to the adsorbate (unless 6.5 or more times as heavy as their partner), so some modes are partly the slab's. The zero-point change is with all of it fixed. The adsorbed list has only modes with over 12% of their kinetic energy on the adsorbate. Modes against the surface are rough, and those under 100 cm⁻¹ aren't listed.", "free_per_cm": [442, 415, 394, 383, 321, 184, 177, 175, 147, 123], "adsorbed_per_cm": [474, 428, 395, 384, 370, 339, 296, 207, 198, 178, 165, 151, 102], "change_of_zero_point_energy_on_adsorption_eV": 0.03}, "other_relaxed_structures": [{"binding": "Its Cl is near enough to the surface's Ti for a long or partial bond.", "closest_bonds": ["adsorbate Cl (which had bonds to 1 Mo) to surface Ti (which had bonds to 5 O), 3.06 Å"], "energy_from_the_same_zero_eV": -0.71}], "structure": {"about": "In Å, from the slab's nearest atom, with z along the outward normal.", "cell_ang": [[10.972, 0.0, 0.0], [3.312, 10.46, 0.0], [0.0, 0.0, 31.0]], "adsorbate": ["Mo -1.71 -0.36 4.24", "Cl -2.42 -1.97 2.80", "Cl -3.24 -1.20 5.71", "Cl 0.07 0.03 2.76", "Cl -2.52 1.66 4.13", "Cl -0.13 -0.69 5.78"], "nearest_atoms_of_the_slab": ["Ti 0.00 0.00 0.00", "Ti -2.37 -1.75 -0.03", "O -1.90 2.60 1.37", "O -2.85 -3.62 0.24", "O 1.94 -0.11 0.24", "O 0.49 1.87 0.24", "O -4.30 -1.64 0.25", "O -1.92 0.11 0.22", "O -0.46 -1.87 0.20", "O -4.27 0.86 1.38", "O -0.47 -4.35 1.38", "O 1.91 -2.60 1.38", "Ti -3.11 1.75 0.29"]}}, "orbital_levels_from_the_vacuum_eV": {"about": "A thin slab's edges differ from a thick crystal's, and may be those of either face. An empty level within 1.2 eV of the vacuum is left out.", "r²SCAN+rVV10": {"clean_slab_over_the_whole_zone": {"highest_filled": -7.53, "lowest_empty": -5.3}, "free_adsorbate": {"highest_filled": -6.44, "lowest_empty": -5.95}, "clean_slab_on_the_mesh": {"highest_filled": -7.59, "lowest_empty": -5.22}, "with_the_adsorbate_on_the_mesh": {"highest_filled": -6.8, "lowest_empty": -6.09, "shares_of_those_on_the_adsorbate": [0.96, 0.98]}}, "HSE06": {"clean_slab_over_the_whole_zone": {"highest_filled": -8.26, "lowest_empty": -4.88}, "free_adsorbate": {"highest_filled": -7.36, "lowest_empty": -5.7}, "clean_slab_on_the_mesh": {"highest_filled": -8.33, "lowest_empty": -4.82}, "with_the_adsorbate_on_the_mesh": {"highest_filled": -7.57, "lowest_empty": -5.84, "shares_of_those_on_the_adsorbate": [0.0, 0.98]}}}, "runs_below": "They are those on the slab with its adsorbate, and any that ran out of memory. The references' had like inputs, and are left out with their warnings. The first steps were stopped after six on purpose, which the DFT code can call a failure.", "run_times": ["relaxations with a learned potential, and not DFT (132 atoms): 32 s on one shared H100.", "search for poses with the learned potential PET-MAD-S 1.6.0 and D3 (132 atoms): 1,046 s on 16 vCPUs (Intel Xeon).", "r²SCAN+rVV10 first steps from several poses in the DFT code, 5 runs (132 atoms): 434 to 4,817 s each on 16 vCPUs (AMD EPYC, Intel Xeon).", "r²SCAN+rVV10 relaxation, 9 runs (132 atoms): 85 to 2,453 s each on 16 vCPUs (AMD EPYC, Intel Xeon).", "r²SCAN+rVV10 forces at displaced structures, for vibrations, in the DFT code (132 atoms): 6,589 s on 16 vCPUs (Intel Xeon).", "r²SCAN+rVV10 single point, 3 runs (132 atoms): 424 to 1,115 s each on 16 vCPUs (AMD EPYC, Intel Xeon).", "rev-vdW-DF2 and RPBE single points, 2 runs (132 atoms): 431 to 551 s each on 16 vCPUs (AMD EPYC, Intel Xeon).", "run in the DFT code that needed more memory, 4 runs: 1,687 to 2,758 s each on 16 vCPUs (AMD EPYC, Intel Xeon).", "HSE06 single point, 2 runs (132 atoms): 1,417 to 1,885 s each on 32 vCPUs (AMD EPYC).", "run in the DFT code that needed more memory, 2 runs: 13,486 to 13,847 s each on 32 vCPUs (Intel Xeon).", "ωB97M-V single point, 2 runs (132 atoms): 6,003 to 6,270 s each on 60 vCPUs (AMD EPYC)."]}